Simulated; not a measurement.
{"formula": "MgS2O7", "space_group": "P-1", "property": "point defect", "of": {"defect": "C on O's site", "site": ["O", "2i", 0.2175, 0.5245, 0.8624]}, "method": {"name": "r²SCAN supercell at one k-point, searched from several starting structures in PBEsol, corrected for its size, and set against HSE06's band edges", "program": "VASP 6.6.1, with our DFT code for the band edges and the permittivity, and pydefect 0.10.1 for the correction", "known_error": "Twenty-four acceptors' levels were 0.26 eV from measured ones on average, and mostly too deep; formation energies were 0.5 eV off for Schottky and Frenkel pairs, nearly all in halides, and a like calculation of neutral oxygen vacancies was 0.8 eV off."}, "notes": ["The remaining notes are on the crystal's structure and ground state.", "The gap in r²SCAN is typically 20 to 30% too narrow, by our tests."], "caution": "Some of these results are doubtful; see the notes after them.", "structure": {"cell": {"a": 4.912, "b": 6.978, "c": 8.241, "alpha": 92.39, "beta": 94.72, "gamma": 105.92}, "sites": [["Mg", "1a", 0, 0, 0], ["Mg", "1h", 0.5, 0.5, 0.5], ["S", "2i", 0.0032, 0.6427, 0.2661], ["S", "2i", 0.3689, 0.7506, 0.811], ["O", "2i", 0.0885, 0.8072, 0.1643], ["O", "2i", 0.1597, 0.3208, 0.6034], ["O", "2i", 0.159, 0.8596, 0.8199], ["O", "2i", 0.2175, 0.5245, 0.8624], ["O", "2i", 0.2308, 0.5571, 0.3155], ["O", "2i", 0.3969, 0.1894, 0.0633], ["O", "2i", 0.4464, 0.7294, 0.6469]], "relaxed_in": "r²SCAN", "starting_structure": "a calculated one from the Materials Project"}, "values": {"host_band_gap_eV": 7.86, "stable_charges": [2, 1, 0, -1, -2], "transition_levels": [{"charges": "+2/+1", "above_valence_band_eV": 1.78, "below_conduction_band_eV": 6.09}, {"charges": "+1/0", "above_valence_band_eV": 2.79, "below_conduction_band_eV": 5.07}, {"charges": "0/-1", "above_valence_band_eV": 4.42, "below_conduction_band_eV": 3.44}, {"charges": "-1/-2", "above_valence_band_eV": 6.37, "below_conduction_band_eV": 1.49}], "formation_energy_with_fermi_level_at_valence_band_top_eV": {"+2": -0.23, "+1": 1.55, "0": 4.34, "-1": 8.76, "-2": 15.13}, "formation_energy_with_fermi_level_in_mid_gap_eV": 4.34, "growth_for_these_energies": {"favours_the_defect": "most", "chemical_potentials_from_elements_at_0_K_eV": {"C": -0.63, "O": -1.73}, "in_equilibrium_with": ["elemental S", "solid MgSO₄ from the Materials Project", "solid CO₂ from the Materials Project"]}, "unpaired_electrons": {"+2": 0, "+1": 1, "0": 0, "-1": 1, "-2": 0}, "capture_of_a_carrier": {"charge_before": -1, "captures": "hole", "zero_phonon_line_eV": 4.42, "relaxation_energy_eV": 2.19, "mean_phonon_energy_meV": null, "huang_rhys_factor": null, "classical_barrier_to_nonradiative_capture_eV": null, "emission_peak_if_radiative_eV": 2.23, "emission_width_at_300_K_eV": 0.9}}, "ground_state": {"method": "r²SCAN", "program": "our DFT code", "energy_above_hull_meV_per_atom": 0, "magnetic_order": "none"}, "notes_on_the_results": {"notes": ["Charges from +2 to −2 were calculated, in a supercell of 60 atoms whose images lie 9.6 Å apart. There, at one mean-value k-point, away from Γ, VASP relaxed 19 defect structures with PBEsol, and then, with r²SCAN, the best at each charge that the defect held. A relaxation stops, often at its first step in the second functional, once it is predicted to gain under 4 meV more in the first or 8 meV in the second, and that gain is counted. One that runs out of steps may have up to 50 meV left. The size correction (after Kumagai and Oba) uses a static permittivity of 3.8 to 5.1 by axis. Of three sites it is on the one that is lowest at a charge of −2, by 1.62 and 1.71 eV in PBEsol. Its other charges were started only there, and on another site its levels may differ. Of the seven sites that O has, only three were calculated.", "Aligned by the mean electrostatic potential, HSE06's valence-band top lies 0.87 eV below r²SCAN's, and its conduction-band bottom 0.44 eV above r²SCAN's, whose gap is 6.55 eV with the supercell's settings. Unless it is said below, a deep level stays put while those edges move, so its depth changes by that edge's shift.", "At a charge of −2, it has 2 S at 1.60 Å, where O had 2 S at 1.64 Å. At a charge of −1, with one unpaired electron and 66% of the atoms' spin on one C, it has 2 S at 1.68 Å, where O had 2 S at 1.64 Å. At a charge of 0, it has 1 O at 1.15 Å, where O had 2 S at 1.64 Å (of which 2 S are now 2.82 to 2.87 Å away), and lies 2.0 Å off the site, and one S atom has moved 1.5 Å off its site. At a charge of +1, with one unpaired electron and 76% of the atoms' spin on one C, one O and one S, it has 1 O at 1.17 Å, where O had 2 S at 1.64 Å (of which 2 S are now 1.93 to 3.24 Å away), and lies 0.9 Å off the site, and one S atom has moved 1.8 Å away from the defect's site. At a charge of +2, it has 1 O at 1.13 Å, where O had 2 S at 1.64 Å (of which 2 S are now 1.96 to 3.45 Å away), and lies 1.0 Å off the site, and one S atom has moved 1.9 Å away from the defect's site.", "At a charge of −1 the defect can capture a hole from the valence-band top, which frees 4.42 eV. The atoms then rearrange, by 12.1 amu^½ Å in mass-weighted distance, and give 2.19 eV to phonons, so the emission peaks at 2.23 eV. Of that relaxation, 0.45 eV is the correction for the cell's size, mostly for the ions' polarisation beyond it. The motion and its forces are only those within the cell. An atom moves by 1.5 Å or more, so that distance is too long if a like site lies nearer. By the forces that set off that motion, the phonons' mean energy is 50 meV, and so the Huang–Rhys factor is 44. That makes the band 0.78 eV wide at half its height in the cold, and 0.90 eV at 300 K. The two states' parabolas cross 0.57 eV up, which is the classical barrier to capture without light. Any error in HSE06's gap passes into these energies. One pair of parabolas doesn't describe so long a move, so the phonons' energy, the Huang–Rhys factor and the barrier can't be trusted. The hole is taken from its band's edge, though by this method it first traps itself in this crystal, by 1.07 eV, which would lower the zero-phonon line by as much. In our tests in GaN, this method's emission peaks were 0.15 to 0.9 eV too low.", "O₂ is taken as no richer than at 1000 K and 1 bar, and all else is at 0 K. With the Fermi level less than 0.12 eV above the valence-band top, or less than 0.30 eV below the conduction-band bottom, its energy is below zero, so it would form until it had pushed the Fermi level back.", "The size correction reaches 1.9 eV, so the energy at a charge of +2 and −2 is less sure. By this method, the last electron at a charge of −1 and −2 is bound hardly more deeply, if at all, than one that traps itself in the perfect crystal, which gains 3.31 eV with its self-interaction avoided. So it may belong or pass to the host, and those charges may not be stable. At a charge of 0 it has moved so far that it is really an interstitial beside a vacancy. Only the nearest neighbours are listed, so longer bonds may be left out. HSE06 often makes so wide a gap too narrow, by a few tenths of an eV or, in the widest, by over 2 eV, so levels may lie further from one edge or both than is given, and one just inside the true gap may be missed. The edges' error also passes into the formation energies of charged states, and of those with a shallow or localised carrier."]}, "run_times": {"this_property": ["Our DFT code, r²SCAN single point (20 atoms, 40 k-points): 12 s on 4 vCPUs (Intel Xeon 6975P-C).", "Our DFT code, HSE06 single point (20 atoms, 24 k-points): 55 s on 16 vCPUs (Intel Xeon).", "Our DFT code, r²SCAN single point with band energies (20 atoms, 72 k-points, bands at 4 k-points): 14 s on 4 vCPUs (AMD EPYC 9R45).", "Our DFT code, r²SCAN DFPT Γ-point phonons, permittivity and Born charges with their ground state (20 atoms, 40 k-points, further k-points of its own for the field's response): 4 s on one H100 GPU.", "pydefect, finite-size charge corrections, 22 runs: 2 to 4 s each on 4 vCPUs, summing to 51 s.", "Its runs, timed or not, include those on the perfect crystal, and any on an element, but not those behind its hull of competing phases."]}}